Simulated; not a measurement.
{"formula": "Ba3Sr3AgIn2", "space_group": "P-62m", "property": "electric field gradients and quadrupole couplings", "method": {"name": "r²SCAN", "program": "dft", "known_error": "In our tests on 74 crystals, none a known magnet or with a U, 83 quadrupole couplings lay typically 10% from the measured ones, but small ones can be far off, and in four salts with nearly degenerate d orbitals Fe's Mössbauer splittings were mostly 1.6 to 3 times too large."}, "notes": ["The gradients are for atoms at rest. Vzz is the tensor's principal value of largest size. A coupling is the size of eQVzz/h, for the isotope's tabulated quadrupole moment Q (Stone, IAEA, INDC(NDS)-0833, 2021).", "Spin–orbit coupling is left out, which can move the gradients at and beside In. In our tests it moved some heavy elements' by next to nothing, and Bi's in Bi₂Se₃ by over half.", "The gradients are those of the magnetic state, whose order, uneven filling of the orbitals or slight distortion can give a site a gradient or an asymmetry that the structure's symmetry forbids. Where it makes a site's atoms differ, the largest is given. An NQR line leaves out the hyperfine field of that order, which would split it.", "The remaining notes are on the crystal's structure and ground state.", "r²SCAN can give a metal moments that are too large, or that the real one lacks, and can choose the wrong order."], "caution": "Some of these results are doubtful; see the notes after them.", "structure": {"cell": {"a": 9.726, "c": 4.616}, "sites": [["Ba", "3f", 0.2533, 0, 0], ["Sr", "3g", 0.585, 0, 0.5], ["Ag", "1b", 0, 0, 0.5], ["In", "2c", "1/3", "2/3", 0]], "relaxed_in": "r²SCAN", "starting_structure": "a calculated one from the Alexandria database"}, "values": {"sites": {"Ba": {"Vzz_1e21_V_per_m2": -3.37, "asymmetry": 0.37, "isotope": "137Ba", "quadrupole_coupling_size_MHz": 19.2, "highest_NQR_line_MHz": 9.83}, "Sr": {"Vzz_1e21_V_per_m2": 6.64, "asymmetry": 0.17, "isotope": "87Sr", "quadrupole_coupling_size_MHz": 49.0, "highest_NQR_line_MHz": 8.14}, "Ag": {"Vzz_1e21_V_per_m2": 14.0, "asymmetry": 0.0}, "In": {"Vzz_1e21_V_per_m2": 15.5, "asymmetry": 0.0, "Vzz_axis": "along c", "isotope": "115In", "quadrupole_coupling_size_MHz": 290, "highest_NQR_line_MHz": 48.3}}}, "ground_state": {"method": "r²SCAN", "program": "dft", "energy_above_hull_meV_per_atom": 99, "magnetic_order": "ferromagnetic"}, "notes_on_the_results": {"notes": ["By Löwdin's projections, In's p orbital along the axis of Vzz holds 0.67 electrons, and the two across it 0.89 each on average. These counts move charge from anions to cations, so they compare only between sites with like neighbours, and to about 0.03 electron. In our tests such counts followed large changes of a gradient, but not always those of about 10%.", "At Ba, Sr and Ag, a coarser mesh of k-points may change the gradient by up to a quarter, or by 0.04 × 10²¹ V/m² where it is small."]}, "run_times": {"this_property": ["r²SCAN single point with electric field gradients, 2 runs (9 atoms, spin-polarised): 69 s (686 k-points) and 2.2 min (1,458 k-points) on 16 vCPUs (AMD EPYC).", "r²SCAN single point (9 atoms, 275 k-points, spin-polarised): 3.6 min on 4 vCPUs (Intel Xeon).", "Together these used 69 vCPU-minutes."]}}